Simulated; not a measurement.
{"formula": "CaCu3Pt4O12", "space_group": "Im-3", "property": "dielectric response", "method": {"name": "r²SCAN finite displacements for the vibrations and the Born charges, by forces and Berry phases, and PBEsol+U (U = 7 eV on Cu) perturbation theory for the electronic permittivity, at 0 K, in its magnetic order and averaged over that order's domains", "program": "dft", "known_error": "In our tests on magnetic insulators, nearly all with a U, PBEsol's electronic permittivity on its own structures was typically 17% above the measured one (17 crystals, whose mean errors ran from 5 to 40%), and in CrN, where it stood in as it does here, both permittivities were about 35% above those of one measured film."}, "notes": ["The indices and the reflectance, at normal incidence, hold well below the gap and above the vibrations, and the polarisability is by Clausius and Mossotti's relation.", "Tensors have x along a and y in the plane of a and b, and a Born tensor is that of the atom at its site's listed position, with a row for each direction of the field.", "The listed frequencies are harmonic, at Γ and transverse, with each degenerate set given once, and a negative one is imaginary. Stability away from Γ wasn't calculated.", "The values leave out spin–orbit coupling.", "The remaining notes are on the crystal's structure and ground state.", "The measured crystal that matches it was made under high pressure, and may be only metastable at normal pressure.", "r²SCAN binds monovalent Cu in oxides too weakly against divalent Cu and the metal, by about 0.1 eV for each Cu atom in our test against measurement. So it makes Cu₂O unstable against CuO and Cu, though the real one is stable.", "A non-collinear magnetic order, of which none was calculated, may be lower.", "r²SCAN can choose the wrong magnetic order, or give one to a crystal that really has none."], "caution": "Some of these results are doubtful; see the notes after them.", "values": {"static_permittivity": null, "electronic_permittivity": 12.8, "ionic_permittivity": null, "refractive_index": 3.58, "principal_refractive_indices": [3.582, 3.582, 3.582], "birefringence": 0.0, "reflectance_below_the_gap": 0.318, "electronic_polarisability_Å3_per_formula_unit": 40.2, "static_permittivity_tensor": null, "electronic_permittivity_tensor": [[12.8, 0, 0], [0, 12.8, 0], [0, 0, 12.8]], "born_charges_e": [{"site": "Ca", "mean": 2.67}, {"site": "Cu", "mean": 1.84, "tensor": [[2.4, 0, 0], [0, 0.55, 0], [0, 0, 2.56]]}, {"site": "Pt", "mean": 2.56, "tensor": [[2.56, 1.2, 0], [0, 2.56, 1.2], [1.2, 0, 2.56]]}, {"site": "O", "mean": -1.54, "tensor": [[-3.05, 0, 0], [0, -0.77, -0.16], [0, -0.14, -0.79]]}], "infrared_active_frequencies_cm-1": [128, 136, 173, 190, 226, 234, 273, 318, 616, 632, 654], "permittivity_that_each_adds": null, "other_optical_frequencies_cm-1": [-72, 135, 136, 243, 331, 483, 532, 583, 595, 611, 644, 654], "highest_polar_longitudinal_frequency_cm-1": 670}, "structure": {"cell": {"a": 7.503}, "sites": [["Ca", "2a", 0, 0, 0], ["Cu", "6b", 0, 0.5, 0.5], ["Pt", "8c", 0.25, 0.25, 0.25], ["O", "24g", 0, 0.1687, 0.3062]], "relaxed_in": "r²SCAN", "starting_structure": "a measured one from the Crystallography Open Database"}, "ground_state": {"method": "r²SCAN", "program": "dft", "energy_above_hull_meV_per_atom": 38, "magnetic_order": "antiferromagnetic"}, "notes_on_the_results": {"notes": ["Perturbation theory here doesn't take r²SCAN with spin, so the electronic permittivity is PBEsol+U's, on the same structure. HSE06 gave no electronic permittivity. The response to a field didn't converge with the k-points of our usual mesh, and no finer one was run. So PBEsol stood in for HSE06, with a U of 7 eV on Cu. In our tests PBEsol+U's value was 8 to 34% above HSE06's in seven magnets, and 81% in one with a narrow gap, so it doesn't compare well with another crystal's in HSE06.", "The static permittivity is too unsure to count as a result. A vibration at Γ is imaginary, at 72i cm⁻¹, so in r²SCAN the crystal would distort, unless zero-point motion or heat holds it. The ions' response holds only at a minimum. Moving the atoms along the vibration at 72i cm⁻¹ would lower the space group to R-3 or C2/m, or further, depending on how its components are combined. As calculated, the static permittivity would be 18.1.", "The lowest optical vibration's kinetic energy is 100% O, and the highest one's 100% O.", "With so narrow a gap the electronic permittivity can be far off.", "The structure's symmetry forbids piezoelectricity.", "For comparison, the crystal was relaxed again and calculated wholly in PBEsol, with a U of 7 eV on Cu. Its volume there is 1.0% smaller, and its space group is C2/m. Its gap on the k-mesh is then 0.50 eV. That gives a mean electronic permittivity of 12.27 and no firm static one, with the lowest vibration at 67i cm⁻¹. That relaxation, and any run in PBEsol with phonons or Berry phases, count in this record's times, but not in its values.", "The remaining notes are on the crystal's structure and ground state.", "Without a U, the gap in r²SCAN of a compound with moments on an open d shell can be several times too narrow."]}, "run_times": {"this_property": ["r²SCAN finite-difference Γ-point phonons with their ground state (40 atoms, 96 k-points, spin-polarised): 5.7 h on 16 vCPUs (AMD EPYC).", "r²SCAN single point with Berry-phase polarisation, 69 runs (40 atoms, 144 k-points, spin-polarised): 8.0 to 28 min each on 16 vCPUs, summing to 15 h.", "HSE06 single point (40 atoms, 18 k-points, spin-polarised): 2.5 min on 16 vCPUs (AMD EPYC).", "HSE06 DFPT permittivity and Born charges with their ground state (40 atoms, 18 k-points, spin-polarised): 96 min on 32 vCPUs (AMD EPYC).", "PBEsol+U single point, 5 runs (40 atoms, spin-polarised): from 21 s (30 k-points) to 68 s (128 k-points) on 16 vCPUs (AMD EPYC), summing to 3.4 min.", "PBEsol+U search for the lowest filling of the orbitals (40 atoms, 9 k-points, spin-polarised, light settings): 59 s on 4 vCPUs (AMD EPYC).", "PBEsol+U single point with band energies, 4 runs (40 atoms, 96 k-points, spin-polarised): from 51 s (bands at 5 k-points) to 3.5 min (bands at 102 k-points) on 16 vCPUs (AMD EPYC), summing to 8.1 min.", "PBEsol+U DFPT permittivity and Born charges with their ground state (40 atoms, 96 k-points, spin-polarised): 71 min on 32 vCPUs (Intel Xeon).", "PBEsol+U relaxation (40 atoms, 48 k-points, spin-polarised, 9 steps): 87 s on 16 vCPUs (AMD EPYC).", "PBEsol+U DFPT Γ-point phonons, permittivity and Born charges with their ground state (40 atoms, 96 k-points, further k-points of its own for the field's response, spin-polarised): 55 min on 16 vCPUs (AMD EPYC).", "Together these used 441 vCPU-hours."]}}